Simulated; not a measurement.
{"formula": "Rb2PtCl6", "space_group": "Fm-3m", "property": "point defect", "of": {"defect": "Sr on Rb's site"}, "method": {"name": "HSE06 supercell at one k-point, with the atoms held where r²SCAN+rVV10 left them after a search in PBEsol, and corrected for its size", "program": "VASP 6.6.1, with our DFT code for the band gap and the permittivities, and pydefect 0.10.1 for the correction"}, "notes": ["Charges from +1 to −1 were calculated, in a supercell of 54 atoms whose images lie 12.0 Å apart. There, at one mean-value k-point, away from Γ, VASP relaxed ten defect structures with PBEsol, and then, with r²SCAN+rVV10, the best at each charge that the defect held. A relaxation stops, often at its first step in the second functional, once it is predicted to gain under 4 meV more in the first or 8 meV in the second, and that gain is counted. One that runs out of steps may have up to 50 meV left. The size correction (after Kumagai and Oba) uses a static permittivity of 5.4.", "Only the nearest neighbours are listed, so longer bonds may be left out.", "In such a compound of Pt, HSE06's gap may be too wide as well as too narrow, and the levels' depths err with it.", "The remaining notes are on the crystal's structure and ground state.", "In our tests on compounds of Rh, Ir, Pd, Pt or Au with oxygen or a halogen, the gap in r²SCAN+rVV10 was typically 30 to 50% narrower than HSE06's, which may itself be too wide.", "With spin–orbit coupling a gap in r²SCAN+rVV10 is usually too narrow, so it needn't be nearer the real one than the gap without."], "caution": "Some of these results are doubtful; see the notes after them.", "values": {"host_band_gap_eV": 3.15, "stable_charges": [1, 0], "further_charges_may_be_stable": true, "transition_levels": [{"charges": "+1/0", "above_valence_band_eV": null, "below_conduction_band_eV": null}]}, "structure": {"cell": {"a": 9.824}, "sites": [["Rb", "8c", 0.25, 0.25, 0.25], ["Pt", "4a", 0, 0, 0], ["Cl", "24e", 0.2374, 0, 0]], "relaxed_in": "r²SCAN+rVV10", "starting_structure": "a measured one from the Crystallography Open Database"}, "ground_state": {"method": "r²SCAN+rVV10", "program": "our DFT code", "energy_above_hull_meV_per_atom": 0, "magnetic_order": "none"}, "notes_on_the_results": {"notes": ["VASP then ran HSE06 on two of the defect's structures and on the perfect cell, with the atoms held. Those are the states that were stable in r²SCAN or might become so, and the hybrid hasn't tested any other charge. The valence-band top is the perfect cell's highest level, moved by r²SCAN's step from its k-point to the true top, and the gap of 3.2 eV is HSE06's by our DFT code. These values leave out spin–orbit coupling, which narrows the ground state's gap by 0.14 eV.", "As the Fermi level rises through the gap, the defect's charge goes from +1 to 0. (+1/0) isn't settled: at a charge of 0, the study in r²SCAN, with self-interaction taken out, traps its electron, and the hybrid binds it less than that study does, and by under 0.6 eV if at all, on a structure from that study. It isn't known whether the defect can turn negative.", "Counting from the valence-band top, the study from r²SCAN+rVV10's energies, in the same gap, has (+1/0) at 2.10 eV. That study's energy at a charge of 0 isn't plain r²SCAN's, whose self-interaction tends to spread a carrier. The trapped electron's energy is taken from its orbital, as calculated in the same structure without that carrier.", "At a charge of +1, it has 12 Cl at 3.30 to 3.35 Å, where Rb had 12 Cl at 3.48 Å.", "With self-interaction taken out, the study in r²SCAN traps an electron 1.06 eV from the conduction-band bottom, at a charge of 0. Methods can differ by half an eV or more on such a carrier, even on one structure.", "At a charge of −1 the extra electrons spread widely from each of the search's usual starting structures that settled in PBEsol, whose conduction band lies too low. So four distorted starting structures were relaxed again at a k-point where that band lies 0.11 eV higher. None gave a settled structure with those electrons localised in the gap. A DX centre isn't ruled out.", "These further numbers aren't settled. A state at a charge of 0 isn't counted, since a carrier is bound less than in r²SCAN with its self-interaction taken out. If it is counted, then by HSE06's own states, at +1 and 0, (+1/0) lies 0.43 eV below the conduction-band bottom.", "No starting structure put a second electron into the first one's distortion, so a state with two may lie lower than any here, which would deepen its level or add one."], "on_the_method": {"known_error": "Twenty donors' levels were 0.13 eV from measured ones on average, but the eight deeper than 0.1 eV were 0.3 off and the worst 1.2."}}, "run_times": {"this_property": ["Our DFT code, r²SCAN single point, 2 runs (9 atoms): 5 s (4×4×4 k-mesh) and 9 s (6×6×6 k-mesh) on 4 vCPUs (AMD EPYC).", "Our DFT code, r²SCAN single point with band energies, 2 runs (9 atoms, 4×4×4 k-mesh): 6 s (bands at 3 k-points) and 9 s (bands at 20 k-points) on 4 vCPUs (AMD EPYC).", "Our DFT code, HSE06 single point (9 atoms, 4×4×4 k-mesh): 18 s on 16 vCPUs (AMD EPYC).", "Our DFT code, r²SCAN single point with band energies (9 atoms, 5×5×5 k-mesh, bands at 4 k-points): 9 s on 4 vCPUs (AMD EPYC).", "Our DFT code, r²SCAN DFPT Γ-point phonons, permittivity and Born charges with their ground state (9 atoms, 4×4×4 k-mesh, further k-points of its own for the field's response): 18 s on 16 vCPUs (AMD EPYC).", "pydefect, finite-size charge corrections, 14 runs: 2 to 3 s each on 4 vCPUs, summing to 30 s.", "Its runs, timed or not, include those on the perfect crystal, and the semilocal search for the defect's structures."]}}